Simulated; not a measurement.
{"formula": "C11H8ClN3O", "space_group": "P-1", "property": "relaxed structure and formation energy", "method": {"name": "r²SCAN+rVV10", "program": "dft", "known_error": "On molecular and organic crystals with hydrogen in our tests, none with a Hubbard U, it put 14 formation energies 0.1 eV per atom below their measured enthalpies, and made volumes 5% too small, on average. Its competing phases and elements may have used any of our builds. Put on one zero, their energies agreed within 0.13 meV per atom in nine of ten, but about one magnetic run in fifty ended in another state."}, "notes": ["The hull is built from a list of measured and predicted phases of these elements, in the same method. Most of those were relaxed by a learned potential and then loosely by DFT, which in a few left the potential's cell as it was.", "The formation energy leaves out zero-point energy, which matters with so much hydrogen, and in our tests those of compounds rich in N–H bonds lay 0.06 to 0.19 eV per atom below their measured enthalpies.", "The cohesive energy is relative to free atoms, and not to free molecules.", "An organic compound can lie far above the hull and still keep, since its bonds change only over high barriers.", "The groups are judged by their atoms' distances, and leave out bonds to metals.", "A label such as C1 counts that element's sites, in the structure's order.", "The formation energy is relative to graphite, H₂ molecules, O₂ molecules, N₂ molecules and Cl₂ molecules.", "Our list of phases has no other structure of this formula, so none was compared.", "In a crystal of molecules, the gap in r²SCAN+rVV10 was typically 35 to 45% narrower than by G₀W₀ in our tests."], "values": {"formation_energy_eV_per_atom": -0.08, "energy_above_hull_meV_per_atom": 288, "cohesive_energy_eV_per_atom": 5.16, "band_gap_eV": 2.63, "gap_is_direct": false, "least_direct_gap_eV": 2.67, "density_g_per_cm3": 1.6, "volume_Å3_per_atom": 10.09, "magnetic_order": "none", "covalent_groups_of_non_metals_per_formula_unit": {"C11H8ClN3O": 1}, "dimensions_of_bonding": 0, "is_polar": false, "nearest_neighbours_Å": {"H–N": 1.02, "C–H": 1.08, "C–O": 1.23, "C–N": 1.33, "C–C": 1.39, "C–Cl": 1.74}, "neighbours": {"C1": "1 O at 1.23 Å, 1 N at 1.36 Å and 1 C at 1.50 Å", "C2": "2 C at 1.39 and 1.41 Å (122° apart) and 1 Cl at 1.74 Å", "C3 and C4": "1 N at 1.34 to 1.39 Å and 2 C at 1.39 to 1.50 Å", "C5, C9 and C11": "1 H at 1.08 to 1.09 Å, 1 N at 1.33 Å and 1 C at 1.39 Å (N–C–C 121 to 122°)", "C6, C7, C8 and C10": "1 H at 1.08 Å and 2 C at 1.39 to 1.40 Å (C–C–C 120 to 121°)", "H1, H3, H4, H5, H6, H7 and H8": "1 C at 1.08 to 1.09 Å", "H2": "1 N at 1.02 Å, facing 1 N at 2.14 Å (N–H···N 110°)", "O": "1 C at 1.23 Å", "N1": "1 H at 1.02 Å and 2 C at 1.36 and 1.39 Å (C–N–C 129°)", "N2 and N3": "2 C at 1.33 to 1.34 Å (116 to 117° apart)", "Cl": "1 C at 1.74 Å"}, "lowest_mixture_of_other_formulas": [{"formula": "C", "share_of_atoms": 0.417}, {"formula": "NH4Cl", "space_group": "P-43m", "share_of_atoms": 0.25, "formation_energy_eV_per_atom": -0.706, "structure_is_from": "the Materials Project"}, {"formula": "NH4CH2O2N", "space_group": "Ibam", "share_of_atoms": 0.229, "formation_energy_eV_per_atom": -0.731, "structure_is_from": "the Materials Project"}, {"formula": "C3H6N6", "space_group": "P2_1/c", "share_of_atoms": 0.104, "formation_energy_eV_per_atom": -0.23}], "energy_above_that_mixture_meV_per_atom": 288}, "measured": ["Measured at 173 K: a = 7.261 Å, b = 7.308 Å, c = 9.696 Å, α = 95.14°, β = 91.75° and γ = 90.49° (Khavasi and Tehrani, CrystEngComm, 2013; COD 7210739). The relaxed volume is 5.4% smaller. In the measured cell, the relaxed fractional coordinates put every atom but H within 0.05 Å of its measured place, and every H within 0.19 Å. A measured place of H is often rough, above all where it was found with X-rays, which hardly see H and put it too near the atom that it is bonded to.", "Measured: volume 10.51 Å³/atom (173 K, diffraction).", "Measured: volume 10.79 Å³/atom (298 K, diffraction)."], "structure": {"cell": {"a": 7.142, "b": 7.105, "c": 9.595, "alpha": 95.46, "beta": 91.24, "gamma": 89.11}, "sites": [["C", "2i", 0.0161, 0.2667, 0.3922], ["C", "2i", 0.1221, 0.2836, 0.7738], ["C", "2i", 0.1559, 0.3038, 0.6323], ["C", "2i", 0.1639, 0.796, 0.6788], ["C", "2i", 0.1849, 0.7894, 0.8227], ["C", "2i", 0.2601, 0.3173, 0.8765], ["C", "2i", 0.3335, 0.3636, 0.598], ["C", "2i", 0.4368, 0.3718, 0.8394], ["C", "2i", 0.4575, 0.9104, 0.6697], ["C", "2i", 0.4719, 0.396, 0.7007], ["C", "2i", 0.4785, 0.9027, 0.8139], ["H", "2i", 0.0719, 0.7395, 0.8825], ["H", "2i", 0.1097, 0.7829, 0.4306], ["H", "2i", 0.2293, 0.2985, 0.9844], ["H", "2i", 0.3607, 0.3805, 0.4899], ["H", "2i", 0.3929, 0.052, 0.1315], ["H", "2i", 0.3906, 0.5598, 0.3276], ["H", "2i", 0.4303, 0.0389, 0.3908], ["H", "2i", 0.4536, 0.6086, 0.0812], ["O", "2i", 0.1477, 0.3172, 0.3255], ["N", "2i", 0.0136, 0.2613, 0.5337], ["N", "2i", 0.3001, 0.8577, 0.6019], ["N", "2i", 0.3423, 0.8433, 0.8909], ["Cl", "2i", 0.0968, 0.7885, 0.178]], "relaxed_in": "r²SCAN+rVV10", "before_relaxation": {"source": "a measured one from the Crystallography Open Database", "space_group": "P-1", "cell": {"a": 7.261, "b": 7.308, "c": 9.696, "alpha": 95.14, "beta": 91.75, "gamma": 90.49}, "sites": [["C", "2i", 0.0149, 0.2667, 0.3932], ["C", "2i", 0.1219, 0.2809, 0.7714], ["C", "2i", 0.1548, 0.3022, 0.6318], ["C", "2i", 0.1647, 0.7949, 0.6786], ["C", "2i", 0.1851, 0.7882, 0.8211], ["C", "2i", 0.2588, 0.3135, 0.8737], ["C", "2i", 0.33, 0.3623, 0.5988], ["C", "2i", 0.4332, 0.369, 0.8382], ["C", "2i", 0.4554, 0.9088, 0.6716], ["C", "2i", 0.467, 0.3942, 0.7014], ["C", "2i", 0.4754, 0.9012, 0.8145], ["H", "2i", 0.0854, 0.7443, 0.8706], ["H", "2i", 0.0935, 0.7737, 0.4341], ["H", "2i", 0.2335, 0.2979, 0.9675], ["H", "2i", 0.3555, 0.3813, 0.5056], ["H", "2i", 0.411, 0.06, 0.1406], ["H", "2i", 0.4142, 0.566, 0.3226], ["H", "2i", 0.4448, 0.0474, 0.3778], ["H", "2i", 0.4714, 0.6105, 0.0927], ["O", "2i", 0.1447, 0.3157, 0.3286], ["N", "2i", 0.0118, 0.2607, 0.5332], ["N", "2i", 0.2997, 0.856, 0.6028], ["N", "2i", 0.3413, 0.8418, 0.8902], ["Cl", "2i", 0.0948, 0.7909, 0.1817]]}}, "notes_on_the_results": {"notes": ["DFT reaches this structure both by itself and after a learned potential has taken the relaxation's first steps. No distortion of lower symmetry was looked for, except any that an order of spins or orbitals brings, so the crystal may be unstable against one.", "Its volume ends 5% smaller than in the measured structure from which it began. The calculation leaves out thermal and zero-point expansion.", "The strongest bonds, judged by their lengths, form separate C₁₁H₈ON₃Cl groups, and the shortest contact between those is H–H at 2.12 Å. Between atoms other than H it is C–O at 3.23 Å.", "No moments survive from a start with parallel spins.", "The band gap is indirect, from Γ to a point near k = (0.02, 0.33, 0.42). The least direct gap lies at a point near k = (0.02, 0.12, −0.15). Here k is in the reciprocal axes of the conventional cell."]}, "run_times": {"relaxation_and_ground_state": ["The learned potential PET-MAD, first guess at the structure, which DFT may not use (48 atoms): 23 s on 4 vCPUs (AMD EPYC).", "r²SCAN+rVV10 single point, 2 runs (48 atoms, spin-polarised): 18 s (18 k-points) and 21 s (24 k-points) on 16 vCPUs (Intel Xeon).", "r²SCAN+rVV10 relaxation, 5 runs (48 atoms): from 15 s (18 k-points, 5 steps) to 42 s (18 k-points, 14 steps) on 16 vCPUs, summing to 2.2 min.", "r²SCAN+rVV10 single point with band energies, 2 runs (48 atoms, 24 k-points): 20 s (bands at 37 k-points) and 36 s (bands at 89 k-points) on 16 vCPUs.", "Together these used 62 vCPU-minutes."]}}